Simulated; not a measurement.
{"formula": "KLaSiSe4", "space_group": "P2_1", "property": "band gap under pressure", "method": {"name": "r²SCAN+rVV10, from cells of slightly less and more volume with the shape and atoms relaxed, at 0 K", "program": "dft", "known_error": "In our tests of r²SCAN on nine mostly stiff crystals without moments, the gap's dE/d ln V was on average 1.0 eV from the measured one and its dE/dP 7 meV per GPa, though a soft crystal's error per GPa can be many times that."}, "notes": ["The remaining notes are on the crystal's structure and ground state.", "The gap in r²SCAN+rVV10 is typically 20 to 30% too narrow, by our tests."], "caution": "Some of these results are doubtful; see the notes after them.", "values": {"gap_slope_with_pressure_meV_per_GPa": -110, "gap_slope_with_log_volume_eV": 2.53, "least_direct_gap_slope_with_log_volume_eV": null, "hydrostatic_bulk_modulus_GPa": 23.1}, "structure": {"cell": {"a": 6.812, "b": 6.967, "c": 8.915, "beta": 107.93}, "sites": [["K", "2a", 0.2325, 0, 0.4342], ["La", "2a", 0.2688, 0.0103, 0.947], ["Si", "2a", 0.2877, 0.4829, 0.1892], ["Se", "2a", 0.0922, 0.4814, 0.3506], ["Se", "2a", 0.099, 0.449, 0.9305], ["Se", "2a", 0.4769, 0.7411, 0.7611], ["Se", "2a", 0.4883, 0.75, 0.2269]], "relaxed_in": "r²SCAN+rVV10", "starting_structure": "a calculated one from the Materials Project"}, "ground_state": {"method": "r²SCAN+rVV10", "program": "dft", "energy_above_hull_meV_per_atom": 0, "band_gap_eV": 2.54, "magnetic_order": "none"}, "notes_on_the_results": {"notes": ["With 2% less and more volume (steps of 0.02 in ln V), and the shape and atoms relaxed, the pressure changes by +0.49 and −0.43 GPa, which is a bulk modulus of 23.1 GPa. Each 1% of volume changes a by 0.25%, b by 0.31% and c by 0.40%, and the angles too.", "The r²SCAN+rVV10 gap changes by −52 meV when squeezed and by +49 meV when stretched, so dE/d ln V is 2.53 eV and dE/dP is −109.5 meV per GPa.", "The least direct gap changes by −44 meV when squeezed and by +31 meV when stretched. Those make no single slope. The squeezed side alone gives a dE/d ln V of 2.19 eV and the stretched side 1.56, and neither counts as a result."]}, "run_times": {"this_property": ["r²SCAN+rVV10 relaxation in a fixed cell, 7 runs (14 atoms, 96 k-points): from 20 s (3 steps) to 45 s (6 steps) on 16 vCPUs (AMD EPYC), summing to 4.1 min.", "r²SCAN+rVV10 single point with band energies, 3 runs (14 atoms, 24 k-points): from 16 s (bands at 51 k-points) to 20 s (bands at 58 k-points) on 16 vCPUs (AMD EPYC), summing to 52 s.", "Together these used 80 vCPU-minutes."]}}